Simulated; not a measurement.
{"formula": "Ba2Zn2GeSi", "space_group": "P4mm", "property": "band gap", "method": {"name": "HSE06, without phonons or spin–orbit coupling", "program": "dft", "known_error": "In our tests HSE06 closed several narrow gaps, of up to 0.3 eV, and an optical one of 0.75 eV. A zero can also be false where the real crystal has a lower symmetry."}, "caution": "The crystal's structure or ground state is in some doubt; see the notes after the results.", "values": {"band_gap_eV": 0.0}, "structure": {"cell": {"a": 4.509, "c": 7.698}, "sites": [["Ba", "1a", 0, 0, 0], ["Ba", "1b", 0.5, 0.5, 0.3683], ["Zn", "2c", 0.5, 0, 0.6863], ["Ge", "1a", 0, 0, 0.4947], ["Si", "1b", 0.5, 0.5, 0.8653]], "relaxed_in": "r²SCAN", "starting_structure": "a calculated one from the Open Quantum Materials Database"}, "ground_state": {"method": "r²SCAN", "program": "dft", "energy_above_hull_meV_per_atom": 55, "band_gap_eV": 0.0, "magnetic_order": "none"}, "notes_on_the_results": {"notes": ["The remaining notes are on the crystal's structure and ground state.", "Another structure of this formula, one from OQMD in space group P-6m2, lies 54 meV per atom below the crystal."]}, "run_times": {"this_property": ["HSE06 single point with band energies (6 atoms, 108 k-points, bands at 5 k-points): 16 s on 16 vCPUs (AMD EPYC)."]}}